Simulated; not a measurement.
{"property": "core-level binding energies and their shifts (XPS)", "surface": "α-cristobalite SiO₂(101) with 4.9 single silanols per nm²", "species": "What this step leaves on the surface.", "step": "Co-reactant's ligand exchange, on α-cristobalite SiO₂(101) with 4.9 single silanols per nm²: first Ta(NMe₂)₅ binds at O–H and loses NMe₂ as HNMe₂; and in this step NH₃ replaces the grafted group's NMe₂ with NH₂, releasing HNMe₂", "equation": "O–Ta(NMe₂)₄* + NH₃ → O–Ta(NH₂)(NMe₂)₃* + HNMe₂", "notation": "A star marks what is bound to the surface. The atoms before a grafted atom count the surface's hydrogens that its ligands have taken, and it may be bonded to more. NMe₂ is dimethylamido.", "molecules": ["Ta(NMe₂)₅, pentakis(dimethylamido)tantalum (PDMAT)", "NH₃, ammonia", "HNMe₂, dimethylamine"], "structure_from": "r²SCAN+rVV10 in our DFT code relaxed it, after a search with a learned potential. In that functional the step's energy is -0.11 eV, where a negative one is downhill. That doesn't show that the step occurs, and the product may have lower forms.", "series": ["Core levels after a step on several surfaces: first Ta(NMe₂)₅ binds at X–H and loses NMe₂ as HNMe₂; and in this step NH₃ replaces the grafted group's NMe₂ with NH₂, releasing HNMe₂, changing the surface", "Core levels after a step on α-cristobalite SiO₂(101) with 4.9 single silanols per nm²: first TaL₅ binds at O–H and loses L as HL; and in this step NH₃ replaces the grafted group's L with NH₂, releasing HL, changing the ligand L", "Core levels after a step on α-cristobalite SiO₂(101) with 4.9 single silanols per nm²: first a precursor of Ta binds at O–H and loses NMe₂ as HNMe₂; and in this step NH₃ replaces the grafted group's NMe₂ with NH₂, releasing HNMe₂, changing the rest of the precursor", "Core levels after a step on α-cristobalite SiO₂(101) with 4.9 single silanols per nm²: first Ta(NMe₂)₅ binds at O–H and loses NMe₂ as HNMe₂; and in this step HY replaces the grafted group's NMe₂ with Y, releasing HNMe₂, changing the molecule HY"], "slab": "The slab was cut from the bulk crystal, with two sheets of tetrahedra. Its lowest layers are held at the bulk's places, and their cut bonds are capped with H. Its top was annealed with the learned potential PET-MAD-S 1.6, and r²SCAN+rVV10 then chose among several forms. Here its cell has 64 O, 32 Si, 35 H, Ta, 6 C and 4 N in all, on 1.63 nm², which makes 0.61 of the added species per nm².", "definition": "A binding energy is the energy that takes one electron out of that atom's core shell, with the other electrons relaxed and the nuclei held, as in the main line of an X-ray photoelectron spectrum (XPS). It counts from the clean face's vacuum level, with the substrate's own lines held where they are on the clean face, as spectra are aligned in practice. A measured spectrum counts from the sample's Fermi level, and so lies several eV lower, so it's the distances between the lines here, the substrate's included, that compare with one. A shift is this line less the other, so that a positive one is a higher binding energy. Its initial-state part is the change in the depth of the shell's Kohn–Sham level without a hole, and its final-state part is the rest, which is negative where the hole is better screened. Satellites, multiplets and vibrations are left out.", "method": "Plane-wave PAW DFT in VASP 6.6.1, in r²SCAN, HSE06 and PBEsol, all on that one structure, with a cutoff of 450 eV, real-space projectors, Gaussian smearing of 0.05 eV, the Γ point, and the Coulomb kernel cut off across the vacuum. The PAW files are O, Si_GW, H, Ta_pv, C and N_GW. Each energy is the difference of two self-consistent total energies, with and without the hole (ΔSCF). The hole is spherical and has no spin, and the rest of the core is frozen. The runs have no spin. The electron leaves the slab. Our own classical correction turns the thin slab, with a hole in every cell, into a thick solid with one hole. It treats the hole as a charge in a layered dielectric (after Komsa and Pasquarello, Phys. Rev. Lett. 110, 095505, 2013), whose permittivity is the slab's own answer to a field in r²SCAN. With a hole the bands' fillings are held, with few or no empty bands, so VASP's warnings of too few bands and of their order are expected. The energy is minimised until a step gains under 3 meV, or for at most 16 steps (twice, if those still gain over 30), in PBEsol from the ground state's orbitals, and then in each other functional from the last one's. That aims at the state which grows out of the ground state, though where the hole pulls an empty level down, electrons can drift into it. Charges are Bader's, from critic2, and count the hole's own. They're only a rough guide to a shift, since a hole makes its atom's basin swell, and the border between two atoms of one element moves easily. So a species' gain of Bader electrons overstates what the hole draws from the slab, most of all where its atom is bonded to the surface. A bond here is a distance within about 0.4 Å of the sum of two covalent radii.", "scale": "The calculation gives only differences, so each functional is made to match one measured line of each element, which no shift depends on: Ta 4f7/2 at 21.6 eV from the Fermi level in tantalum (as given by the X-Ray Data Booklet), with HSE06 made to match r²SCAN on TaCl5 gas instead; N 1s at 405.52 eV in NH3 gas (as given by Jana and Herbert, 2023); C 1s at 290.84 eV in CH4 gas (as given by Wang and Chong, 2025); O 1s at 539.9 eV in H2O gas (as given by Ozaki et al., 2016); Si 2p3/2 at 107.1 eV in SiH4 gas (our estimate from the 107.3 eV that Ozaki et al., 2016 give for Si 2p, which we take for the doublet's centre). ", "known_errors": "Our lab check was on OH, water and small molecules on oxides, half of them on TiO₂. r²SCAN missed 14 measured shifts between two lines of one element in one sample by 0.30 eV on average, or 11% of their mean size (HSE06 by 0.31 eV and PBEsol by 0.29 eV), and by 1.1 at most, and had the right sign in 14 of the 14 of 0.2 eV or more. It missed 4 distances between lines of unlike elements by 0.34 eV on average, or 0.16% (HSE06 by 0.26 eV and PBEsol by 0.53 eV), and by 0.5 at most. That met our own marks. It had no case like this one, with such a species on this sort of substrate, so these values' errors may be larger. A transition metal's own line in a compound is less sure: r²SCAN missed 6 measured shifts of Ti, Cr, Fe and Co between gases by 0.45 eV on average, or 18% (HSE06 by 0.30 eV). The scale of Ta is set in a metallic crystal, and carries over to other materials less well. On such scales r²SCAN's binding energies of gases were off from measurements by -0.1 to +0.1 eV for Sn, -1.2 to -0.3 eV for Ti, -1.1 to -0.3 eV for Cr, +0.3 to +0.4 eV for Fe and +0.2 to +0.9 eV for Co (at most 0.3%), and no other element was tested. A distance between such a line and another element's has that error too, and shifts between like compounds should be surer. On the molecules by which we chose the PAW files, r²SCAN's shifts differed on average from those of all-electron PySCF, whose whole core relaxes, by 0.19 eV for Ta (6%; 3 molecules; 0.07 eV in the final-state part alone), 0.04 eV for N (1%; 8 molecules; 0.02 eV in the final-state part alone), 0.05 eV for C (1%; 10 molecules; 0.03 eV in the final-state part alone), 0.03 eV for O (2%; 8 molecules; 0.05 eV in the final-state part alone) and 0.18 eV for Si (7%; 6 molecules; 0.11 eV in the final-state part alone). In tests on a few insulators and semiconductors, a line moved by 0.03 eV on average and 0.16 at most with the holes twice as far apart, at the same coverage (21 holes, in PBEsol); by 0.03 eV on average and 0.10 at most with a thicker slab (9 holes, in PBEsol); by 0.01 eV on average and 0.08 at most with a finer k-mesh (15 holes, in PBEsol); by 0.03 eV on average and 0.13 at most with a cutoff of 600 eV and exact projectors (9 holes, in r²SCAN). Between our thin slabs of one compound, the distance of the substrate's own lines from each other varies by up to about 0.4 eV (0.7 in SrTiO₃). No shift of a surface species from a free molecule was checked against measurements, and such a one also has the error of the face's vacuum level. The lines are for this coverage, and include the field of the species in the other cells. In three PBEsol tests outside metals, a quarter of the coverage moved a line by 0.14 to 0.37 eV, or 14 to 27% of the species' change to the vacuum level. A line also depends on its structure: bonds 0.02 Å shorter moved one molecule's Hf 4f by 0.22 eV.", "substrate": {"about": "Its own lines are of a hole on one atom near the clean slab's middle, which is only 4 Å under its outermost atoms, moved by their initial-state shifts to the mean of that element's atoms there.", "binding_energy_eV": {"Si 2p3/2": {"r²SCAN": 108.64, "HSE06": 108.69, "PBEsol": 108.4}, "O 1s": {"r²SCAN": 537.97, "HSE06": 537.95, "PBEsol": 537.94}}, "electronic_permittivity_in_the_slab's_middle_in_r²SCAN": 2.2, "change_of_the_vacuum_level_from_the_clean_face's_in_r²SCAN_eV": -0.94}, "lines": [{"line": "Ta 4f7/2", "atom": "Ta1", "which_is": "Ta in C6H20N4Ta, bonded to 4 N, and to O of the surface", "atoms_like_it_with_itself": 1, "bond_lengths_ang": {"N": [1.98, 1.99, 2.02, 2.03], "surface O": [1.98]}, "height_over_the_clean_face's_outermost_heavy_atom_ang": 2.0, "binding_energy_eV": {"r²SCAN": 30.68, "HSE06": 30.65, "PBEsol": 30.16}, "shifts": [{"from": "free Ta(NMe2)5's Ta bonded to 5 N", "eV": {"r²SCAN": 1.3, "HSE06": 1.31, "PBEsol": 1.26}, "initial-state_part_in_r²SCAN_eV": 1.63, "final-state_part_in_r²SCAN_eV": -0.33}], "in_r²SCAN": {"bader_charge_without_and_with_the_hole_e": [2.63, 2.37], "species'_gain_of_bader_electrons_with_the_hole": 0.21, "correction_for_the_hole's_images_already_included_eV": 2.31}}, {"line": "N 1s", "atom": "N2", "which_is": "N in C6H20N4Ta, bonded to 2 H and Ta", "atoms_like_it_with_itself": 1, "bond_lengths_ang": {"H": [1.01, 1.01], "Ta": [2.03]}, "hydrogen_bonds": ["accepted from O, 1.77 Å from the H"], "height_over_the_clean_face's_outermost_heavy_atom_ang": 1.3, "binding_energy_eV": {"r²SCAN": 403.49, "HSE06": 403.53, "PBEsol": 403.52}, "shifts": [{"from": "free NH3's N bonded to 3 H", "eV": {"r²SCAN": -2.03, "HSE06": -1.99, "PBEsol": -2.0}, "initial-state_part_in_r²SCAN_eV": 0.58, "final-state_part_in_r²SCAN_eV": -2.61}], "in_r²SCAN": {"bader_charge_without_and_with_the_hole_e": [-1.33, -1.3], "species'_gain_of_bader_electrons_with_the_hole": 0.13, "correction_for_the_hole's_images_already_included_eV": 2.25}}, {"line": "C 1s", "atom": "C3", "which_is": "C in C6H20N4Ta, bonded to 3 H and N", "atoms_like_it_with_itself": 6, "bond_lengths_ang": {"H": [1.09, 1.1, 1.1], "N": [1.45]}, "height_over_the_clean_face's_outermost_heavy_atom_ang": 4.5, "binding_energy_eV": {"r²SCAN": 291.4, "HSE06": 291.43, "PBEsol": 291.37}, "shifts": [{"from": "free Ta(NMe2)5's C bonded to 3 H and N", "eV": {"r²SCAN": 0.73, "HSE06": 0.74, "PBEsol": 0.73}, "initial-state_part_in_r²SCAN_eV": 1.14, "final-state_part_in_r²SCAN_eV": -0.41}], "in_r²SCAN": {"bader_charge_without_and_with_the_hole_e": [0.43, -0.76], "species'_gain_of_bader_electrons_with_the_hole": 0.11, "range_of_the_like_atoms'_initial-state_shifts_from_this_one_eV": [-0.32, 0.29], "correction_for_the_hole's_images_already_included_eV": 2.44}}, {"line": "N 1s", "atom": "N4", "which_is": "N in C6H20N4Ta, bonded to 2 C and Ta", "atoms_like_it_with_itself": 2, "bond_lengths_ang": {"C": [1.45, 1.45], "Ta": [2.02]}, "height_over_the_clean_face's_outermost_heavy_atom_ang": 3.8, "binding_energy_eV": {"r²SCAN": 403.67, "HSE06": 403.73, "PBEsol": 403.86}, "shifts": [{"from": "free Ta(NMe2)5's N bonded to 2 C and Ta (the mean of 5 such atoms, at 402.88 eV in r²SCAN, which lie from 402.74 to 403.32)", "eV": {"r²SCAN": 0.79, "HSE06": 0.79, "PBEsol": 0.8}, "initial-state_part_in_r²SCAN_eV": 1.27, "final-state_part_in_r²SCAN_eV": -0.48}], "in_r²SCAN": {"bader_charge_without_and_with_the_hole_e": [-1.26, -1.19], "species'_gain_of_bader_electrons_with_the_hole": 0.14, "range_of_the_like_atoms'_initial-state_shifts_from_this_one_eV": [0.0, 0.17], "correction_for_the_hole's_images_already_included_eV": 2.38}}, {"line": "N 1s", "atom": "N5", "which_is": "N in C6H20N4Ta, bonded to 2 C and Ta", "atoms_like_it_with_itself": 1, "bond_lengths_ang": {"C": [1.46, 1.46], "Ta": [1.99]}, "hydrogen_bonds": ["accepted from O, 1.97 Å from the H"], "height_over_the_clean_face's_outermost_heavy_atom_ang": 1.9, "binding_energy_eV": {"r²SCAN": 404.17, "HSE06": 404.24, "PBEsol": 404.32}, "shifts": [{"from": "free Ta(NMe2)5's N bonded to 2 C and Ta (the mean of 5 such atoms, at 402.88 eV in r²SCAN, which lie from 402.74 to 403.32)", "eV": {"r²SCAN": 1.28, "HSE06": 1.29, "PBEsol": 1.27}, "initial-state_part_in_r²SCAN_eV": 1.82, "final-state_part_in_r²SCAN_eV": -0.54}], "in_r²SCAN": {"bader_charge_without_and_with_the_hole_e": [-1.29, -1.2], "species'_gain_of_bader_electrons_with_the_hole": 0.14, "correction_for_the_hole's_images_already_included_eV": 2.29}}, {"line": "O 1s", "atom": "O6", "which_is": "surface O bonded to Si, and to Ta of the species", "atoms_like_it_with_itself": 1, "bond_lengths_ang": {"Si": [1.59], "species Ta": [1.98]}, "height_over_the_clean_face's_outermost_heavy_atom_ang": 0.1, "binding_energy_eV": {"r²SCAN": 536.41, "HSE06": 536.4, "PBEsol": 536.46}, "shifts": [{"from": "the substrate's own line", "eV": {"r²SCAN": -1.56, "HSE06": -1.55, "PBEsol": -1.48}, "initial-state_part_in_r²SCAN_eV": -0.72, "final-state_part_in_r²SCAN_eV": -0.84}], "in_r²SCAN": {"bader_charge_without_and_with_the_hole_e": [-1.46, -0.85], "correction_for_the_hole's_images_already_included_eV": 2.19}}], "agreement_of_the_functionals": {"shifts_whose_sign_they_agree_on": 6, "shifts_whose_sign_they_disagree_on": 0, "their_mean_span": "0.04 eV, or 3% of the shifts' mean size"}, "clean_face's_top_atoms'_binding_energies_in_r²SCAN_eV": ["O bonded to H and Si, 0.3 Å deep: 538.52", "O bonded to 2 Si, 1.3 Å deep: 538.13", "O bonded to 2 Si, 1.9 Å deep: 538.04", "O bonded to 2 Si, 2.9 Å deep: 537.98"], "structure": {"about": "In Å, with z along the outward normal. The atoms with lines are numbered, and the rest of the species and the slab's nearest atoms follow.", "cell_ang": [[12.857, 0.0, 0.0], [-2.052, 12.692, 0.0], [0.0, 0.0, 24.0]], "atoms": ["Ta1 0.00 0.00 0.00", "N2 1.53 -1.14 -0.69", "C3 -0.40 -1.79 2.57", "N4 0.36 -0.83 1.80", "N5 -1.89 -0.64 -0.01", "O6 0.11 0.72 -1.84", "C -2.88 0.08 0.79", "C -2.35 -1.98 -0.37", "H -3.83 0.16 0.24", "H -2.54 1.08 1.03", "H -3.09 -0.45 1.73", "H -1.60 -2.50 -0.96", "H -3.27 -1.92 -0.96", "H -2.58 -2.57 0.52", "C 0.89 2.95 0.05", "N 0.26 1.83 0.73", "C -0.12 2.22 2.08", "H 1.30 2.65 -0.91", "H 1.72 3.34 0.66", "H 0.18 3.76 -0.11", "H -0.82 3.06 2.05", "H -0.59 1.39 2.62", "H 0.76 2.55 2.66", "C 1.65 -0.61 2.43", "H 2.22 0.16 1.90", "H 1.54 -0.30 3.47", "H 2.26 -1.53 2.43", "H 0.12 -2.76 2.62", "H -0.54 -1.45 3.60", "H -1.38 -1.96 2.13", "H 2.08 -0.81 -1.47", "H 2.12 -1.70 -0.09", "Si 0.39 1.32 -3.29", "H 0.77 -2.39 -1.68", "H -2.57 0.11 -1.70", "O 0.21 -3.09 -2.13", "O 2.85 -1.03 -3.68", "O 1.67 2.33 -3.26", "O -0.92 2.17 -3.74", "O -3.25 0.41 -2.33", "O 0.65 0.16 -4.40", "O 4.02 -2.62 -1.89", "O -2.58 -1.75 -3.79", "Si 4.18 -1.90 -3.34", "H 3.87 -3.57 -1.89", "O -3.76 -4.08 -3.26", "Si -3.39 -0.35 -3.77", "Si 1.64 -1.06 -4.76", "H -3.40 2.71 -1.91", "Si 0.24 -3.57 -3.66", "O -1.27 -3.97 -4.11", "Si -2.72 -3.31 -4.23"]}, "run_times": ["the ground state of a slab in VASP, in PBEsol and then r²SCAN and then HSE06, with its answer to a field (142 atoms): 1,421 s on 16 vCPUs (AMD EPYC).", "a core hole of a slab in VASP, in PBEsol and then r²SCAN and then HSE06, 6 runs (142 atoms): 812 to 1,015 s each on 16 vCPUs (AMD EPYC)."]}